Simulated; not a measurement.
{"subject": "Diffusion of one Mn adatom on Rh(110)", "series": ["Adatoms on Rh(110), in which the adatom changes", "Mn adatoms on metals' fcc (110) faces, in which the substrate's metal changes"], "substrate": "The cell has Rh₈₄ and one adatom, in 10.69 × 11.34 Å at 90°, and is 23.5 Å high. It was cut from the fcc crystal (a = 3.780 Å in PBEsol), with close-packed rows along x, and its lowest 36 atoms are held. The clean slab was relaxed in each semilocal method, also from one random shake, which found nothing lower by over 0.02 eV. No other reconstruction was tried, whatever the real face does.", "method": {"PBEsol": "Plane-wave PAW in the DFT code, with a cutoff of 420 eV (the middle of a smooth one), 3 × 3 k-points centred on Γ, Gaussian smearing of 0.15 eV extrapolated to zero, and a dipole correction. Spin is collinear, with a free moment. Each site and saddle is converged to 0.03 eV/Å on DFT's own forces, and each saddle's DFT curvature along its path is negative or nearly zero, unless a doubt says otherwise. Forces had an SCF tolerance of 1e-6 eV an atom, which is looser than the default. Each energy had the default, and the program's search for lower electronic states. In a magnetic slab that search keeps the order of the slab's moments.", "r²SCAN+rVV10": "Converged in the same way at its own lattice constant (+0.2%), with a cutoff of 510 eV. Its points began at PBEsol's, and it had no search of its own for other sites or paths.", "RPBE": "Converged in the same way at its own lattice constant (+1.9%), with a cutoff of 420 eV. Its points began at PBEsol's, and it had no search of its own for other sites or paths.", "search": "The learned potential PET-OMat-S v1.0.0, corrected to this case's 30 PBEsol points, proposed the structures. From 7 unlike places it found 1 site and traced 2 paths between sites, and 2 exchanges with one surface atom, of which DFT followed the lowest if it came within about 0.6 eV of the hops. Every energy here is DFT's, but which sites a saddle joins, and the stability of each point in other directions, rest on that corrected potential.", "left_out": "The energies have no zero-point or thermal part, and no spin–orbit coupling. The cell is neutral, and the surface has no defects but those named."}, "known_errors": ["Against 87 measured barriers on flat faces, mostly of metals, r²SCAN+rVV10's median error is 26% (0.08 eV), more often too high than too low, which misses our mark of 20%. Between cases that share an adatom or a substrate and differ by over 0.1 eV, it has the right order in 169 of 186 pairs, with a mean error of 47% of the mean difference. The measurements have errors too, and those of different laboratories sometimes differ severalfold. On the 67 that all three have, the median errors are 25% in r²SCAN+rVV10, 26% in PBEsol and 19% in RPBE.", "Against 26 measured adsorption energies of metal atoms, nearly all on metals, r²SCAN+rVV10's median error is 26% (0.53 eV; always guessing the measured median gives 15%), and it binds too strongly in 21. That misses our mark of 10%.", "A harder search from other starts, begun on another potential, was made for 24 random cases of this sort. It changed none of 31 barriers by over 0.03 eV, and 2 more had a value in only one of the searches. Rearranged structures are only met by chance, and it met one over 0.1 eV below the usual search's lowest in 1 of those cases. In one its lowest site was 1.6 eV (20%) higher.", "In 15 random cases on flat metals, two more layers with a finer k-mesh and more vacuum changed barriers by a mean of 0.01 eV (2% of their mean size) and at most 0.03 eV, and adsorption energies by a mean of 0.04 eV (1% or less of their mean size) and at most 0.14 eV. In 1 case the larger cell gave no barrier. In one more the two cells' lowest sites were unlike structures, 2.8 eV apart.", "In 11 random cases on flat metals, a wider cell changed barriers by a mean of 0.01 eV (3% of their mean size) and at most 0.07 eV, and adsorption energies by a mean of 0.04 eV (1% of their mean size) and at most 0.11 eV. In one more the two cells' lowest sites were unlike structures, 1.1 eV apart."], "meanings": "An adsorption energy is from the clean slab and the free atom, and is negative where the atom binds. A barrier for hopping is the highest saddle on the lowest route that was found from the adatom's lowest site to a copy of it, less that site's energy. A structure counts as rearranged, and not as a site, if an atom of the slab has left its place, or if the adatom lies over 2 Å below where it would touch the slab from above (by covalent radii). In an exchange the adatom takes a surface atom's place, and that atom becomes the adatom. Its barrier also counts from the lowest site.", "doubts": ["Some of these results are doubtful; see the notes after them."], "energies_eV": {"barrier for hopping, in the easiest direction": {"PBEsol": 0.372, "r²SCAN+rVV10": 0.299, "RPBE": 0.311}, "barrier for hopping, in any other direction": {"PBEsol": 1.371, "r²SCAN+rVV10": 1.244, "RPBE": 1.134}, "barrier for exchange with a surface atom": {"PBEsol": 0.776, "r²SCAN+rVV10": 0.656, "RPBE": 0.68}, "adsorption energy": {"PBEsol": -4.643, "r²SCAN+rVV10": -4.213, "RPBE": -3.599}}, "agreement_between_methods": ["The barrier for hopping spans 0.073 eV among these 3 methods, or 22% of their mean size.", "The adsorption energy spans 1.044 eV among these 3 methods, or 25% of their mean size.", "Of the easiest hop and exchange, the easiest hop is lower in PBEsol, r²SCAN+rVV10 and RPBE.", "They agree on the sign of each energy that more than one of them gives."], "rates_per_second": {"about": "At 25, 100, 250 and 400 °C, for crossing one copy of that saddle from the site that its barrier counts from, by transition-state theory with no tunnelling or recrossing. Every method takes PBEsol's prefactors, which treat the adatom alone, on a held slab, as a quantum harmonic oscillator. The prefactors haven't been checked against measurements, and an error of 0.1 eV in a barrier changes a rate 49-fold at 25 °C and 5.6-fold at 400 °C.", "hopping, in the easiest direction": {"prefactor": "2.4e12, 2.4e12, 2.4e12, 2.4e12 (from vibrations of 2.6, 4.6 and 5.8 THz at the site, and 4.6 and 6.2 THz across the saddle)", "PBEsol": "1.2e6, 2.3e7, 6.2e8, 3.9e9", "r²SCAN+rVV10": "2.1e7, 2.2e8, 3.2e9, 1.4e10", "RPBE": "1.3e7, 1.5e8, 2.4e9, 1.1e10", "fastest_over_slowest": "17, 9.7, 5, 3.5"}, "hopping, in any other direction": {"prefactor": "3.1e12, 3.1e12, 3.1e12, 3.1e12 (from vibrations of 2.6, 4.6 and 5.8 THz at the site, and 4.0 and 5.6 THz across the saddle)", "PBEsol": "2.1e-11, 9.5e-7, 1.9e-1, 1.7e2", "r²SCAN+rVV10": "2.9e-9, 4.9e-5, 3.2e0, 1.5e3", "RPBE": "2.1e-7, 1.5e-3, 3.7e1, 1.0e4", "fastest_over_slowest": "1.0e4, 1.6e3, 1.9e2, 59"}, "exchange with a surface atom": {"prefactor": "2.4e12, 2.4e12, 2.4e12, 2.4e12 (assumed to be that for hopping in the easiest direction, so these rates may be tenfold off or more)", "PBEsol": "1.8e-1, 7.9e1, 8.0e4, 3.7e6", "r²SCAN+rVV10": "2.0e1, 3.3e3, 1.1e6, 2.9e7", "RPBE": "7.7e0, 1.6e3, 6.7e5, 1.9e7", "fastest_over_slowest": "1.1e2, 42, 14, 7.9"}}, "routes_in_PBEsol": {"barrier for hopping, in the easiest direction": "The route runs along the close-packed rows. On the corrected potential the route has 1 move, of 2.7 Å, and advances by (2.7, 0.0) Å.", "barrier for hopping, in any other direction": "The route runs across the close-packed rows. On the corrected potential the route has 1 move, of 3.8 Å, and advances by (0.0, -3.8) Å.", "barrier for exchange with a surface atom": "On the corrected potential the Rh atom that is pushed out ends 4.6 Å from where the adatom was, across the close-packed rows."}, "sites_and_saddles_in_PBEsol": {"lowest site": {"place": "a hollow of the trough", "nearest_neighbours_A": "1 Rh at 2.46, 4 Rh at 2.59", "height_over_the_clean_slab's_outermost_atom_A": 1.2, "most_displaced_atom_of_the_slab": "Rh, by 0.06 Å", "adatom's_Bader_charge_e": 0.61, "adatom's_Hirshfeld_moment_muB": 3.97, "cell's_moment_muB": 3.33, "change_in_the_work_function_eV": -0.17, "atoms_around_the_adatom_A": "Mn 0.00 0.00 0.00; Rh 0.00 0.00 -2.46; Rh 1.34 1.88 -1.17; Rh 1.34 -1.88 -1.17; Rh -1.34 1.88 -1.17; Rh -1.34 -1.88 -1.17; Rh 2.68 0.00 -2.39; Rh -2.68 0.00 -2.39"}, "saddle of the hop in the easiest direction": {"energy_over_the_lowest_site_eV": 0.372, "place": "a long bridge, in the trough", "nearest_neighbours_A": "2 Rh at 2.36, 2 Rh at 2.71", "height_over_the_clean_slab's_outermost_atom_A": 1.2, "most_displaced_atom_of_the_slab": "Rh, by 0.15 Å", "adatom's_Bader_charge_e": 0.62, "adatom's_Hirshfeld_moment_muB": 4.04, "cell's_moment_muB": 3.5, "change_in_the_work_function_eV": -0.2, "adatom's_rough_share_of_the_motion_along_the_path": 0.98, "atoms_around_the_adatom_A": "Mn 0.00 0.00 0.00; Rh 0.00 2.04 -1.19; Rh 0.00 -2.04 -1.19; Rh 1.34 0.00 -2.35; Rh -1.34 0.00 -2.35; Rh -2.67 -1.91 -1.17; Rh -2.67 1.91 -1.17; Rh 2.68 -1.91 -1.17; Rh 2.68 1.91 -1.17"}, "saddle of the hop in another direction": {"energy_over_the_lowest_site_eV": 1.371, "place": "a short bridge, on a row", "nearest_neighbours_A": "1 Rh at 2.33, 1 Rh at 2.34", "height_over_the_clean_slab's_outermost_atom_A": 1.88, "most_displaced_atom_of_the_slab": "Rh, by 0.10 Å", "adatom's_Bader_charge_e": 0.54, "adatom's_Hirshfeld_moment_muB": 4.25, "cell's_moment_muB": 3.71, "change_in_the_work_function_eV": -0.45, "adatom's_rough_share_of_the_motion_along_the_path": 0.95, "atoms_around_the_adatom_A": "Mn 0.00 0.00 0.00; Rh 1.42 0.00 -1.85; Rh -1.43 0.00 -1.85; Rh -0.01 -1.87 -3.06; Rh -0.01 1.87 -3.06; Rh 1.33 -3.77 -1.88; Rh 1.33 3.78 -1.88; Rh -1.34 -3.77 -1.88; Rh -1.34 3.78 -1.88; Rh 4.02 0.00 -1.88; Rh -4.03 0.00 -1.88"}, "saddle of the exchange": {"energy_over_the_lowest_site_eV": 0.776, "nearest_neighbours_A": "1 Rh at 2.33, 2 Rh at 2.48, 1 Rh at 2.52", "height_over_the_clean_slab's_outermost_atom_A": 0.78, "most_displaced_atom_of_the_slab": "Rh, by 1.06 Å, with its neighbours 1 Mn at 2.33, 2 Rh at 2.50, 1 Rh at 2.77, 1 Rh at 2.78 Å", "adatom's_Bader_charge_e": 0.63, "adatom's_Hirshfeld_moment_muB": 3.67, "cell's_moment_muB": 2.85, "change_in_the_work_function_eV": -0.05, "adatom's_rough_share_of_the_motion_along_the_path": 0.25, "atoms_around_the_adatom_A": "Mn 0.00 0.00 0.00; Rh 0.00 -2.32 -0.24; Rh -1.36 0.48 -2.02; Rh 1.36 0.48 -2.01; Rh 0.00 2.40 -0.77; Rh -2.58 -1.44 -0.75; Rh 2.58 -1.44 -0.75; Rh 0.00 -1.42 -3.31; Rh -2.67 2.37 -0.76; Rh 2.67 2.37 -0.76; Rh 0.00 2.37 -3.36; Rh -1.37 -3.33 -2.06; Rh 1.38 -3.33 -2.06"}, "end of the exchange": {"nearest_neighbours_A": "2 Rh at 2.58, 1 Rh at 2.61, 1 Rh at 2.63, 1 Rh at 2.64, 1 Rh at 2.65, 1 Rh at 2.68, 1 Rh at 2.72", "height_over_the_clean_slab's_outermost_atom_A": 0.06, "most_displaced_atom_of_the_slab": "Rh, by 2.63 Å, with its neighbours 1 Rh at 2.52, 1 Rh at 2.54, 1 Mn at 2.58, 1 Rh at 2.58, 1 Rh at 2.64 Å", "place": "in the place of the atom that it pushed out", "adatom's_Bader_charge_e": 0.71, "adatom's_Hirshfeld_moment_muB": 3.59, "cell's_moment_muB": 3.28, "change_in_the_work_function_eV": -0.1, "atoms_around_the_adatom_A": "Mn 0.00 0.00 0.00; Rh -1.41 -1.81 1.18; Rh 1.32 -1.83 -1.26; Rh 1.30 1.90 -1.23; Rh -0.02 0.04 -2.63; Rh -1.35 -1.83 -1.34; Rh -1.36 1.90 -1.24; Rh 2.68 0.04 -0.06; Rh -2.72 0.01 -0.03; Rh -0.02 -3.69 -0.03; Rh 2.65 0.05 -2.63; Rh -2.70 0.05 -2.65; Rh -0.02 3.82 -0.06"}}, "clean_surface": {"work_function_eV": {"PBEsol": 4.78, "r²SCAN+rVV10": 4.71, "RPBE": 4.5}, "top_layer's_d_band_centre_from_the_Fermi_level_eV": {"PBEsol": {"Rh": -1.75}}, "largest_Hirshfeld_moment_of_an_atom_muB": {"PBEsol": 0.0, "r²SCAN+rVV10": 0.97, "RPBE": 0.0}}, "free_atom": {"moment_muB": {"PBEsol": 5.0, "r²SCAN+rVV10": 5.0, "RPBE": 5.0}}, "notes_on_the_results": {"doubts": ["The clean slab is magnetic in r²SCAN+rVV10 (up to 0.97 μB on an atom), but not in PBEsol and RPBE. That magnetism may be an error of the functional, which its values then carry."]}, "run_times": ["r²SCAN+rVV10 relaxation of a bulk metal in the DFT code (1 atoms): 9 s on 8 vCPUs (AMD EPYC).", "r²SCAN+rVV10 relaxation of a clean slab (84 atoms): 2,043 s on 16 vCPUs (AMD EPYC).", "PBEsol relaxation of a bulk metal in the DFT code (1 atoms): 8 s on 8 vCPUs (AMD EPYC).", "PBEsol relaxation of a clean slab, 2 runs (84 atoms): 88 to 456 s each on 16 vCPUs (AMD EPYC).", "search for sites and paths on the learned potential PET-OMat-S v1.0.0 (85 atoms): 73 s on 8 vCPUs (AMD EPYC).", "PBEsol single points that steer the search in the DFT code, 5 runs (85 atoms): 15 to 19 s each on one H100.", "search for sites and paths on the learned potential PET-OMat-S v1.0.0, corrected to the DFT points so far, 3 runs (85 atoms): 173 to 218 s each on 8 vCPUs (AMD EPYC).", "PBEsol points that settle a minimum, and its search for lower states, in the DFT code, 2 runs (85 atoms): 36 to 47 s each on one H100.", "PBEsol points that settle a saddle, and its search for lower states, in the DFT code, 4 runs (85 atoms): 38 to 71 s each on one H100.", "PBEsol single point of a clean slab, with the search for lower states, in the DFT code (84 atoms): 378 s on 16 vCPUs (AMD EPYC).", "PBEsol states of a free atom in the DFT code (1 atoms): 10 s on 8 vCPUs (AMD EPYC).", "PBEsol single points for the adatom's vibrations in the DFT code, 3 runs (85 atoms): 31 to 33 s each on one H100.", "r²SCAN+rVV10 single point of a clean slab, with the search for lower states, in the DFT code (84 atoms): 1,381 s on 16 vCPUs (AMD EPYC 9755).", "r²SCAN+rVV10 states of a free atom in the DFT code (1 atoms): 39 s on 8 vCPUs (AMD EPYC).", "r²SCAN+rVV10 points that settle a minimum, and its search for lower states, in the DFT code (85 atoms): 54 s on one H100.", "r²SCAN+rVV10 points that settle a saddle, and its search for lower states, in the DFT code, 3 runs (85 atoms): 66 to 91 s each on one H100.", "RPBE relaxation of a bulk metal in the DFT code (1 atoms): 8 s on 8 vCPUs (AMD EPYC).", "RPBE relaxation of a clean slab, 2 runs (84 atoms): 84 to 387 s each on 16 vCPUs (AMD EPYC).", "RPBE single point of a clean slab, with the search for lower states, in the DFT code (84 atoms): 395 s on 16 vCPUs (AMD EPYC).", "RPBE states of a free atom in the DFT code (1 atoms): 13 s on 8 vCPUs (AMD EPYC).", "RPBE points that settle a minimum, and its search for lower states, in the DFT code (85 atoms): 42 s on one H100.", "RPBE points that settle a saddle, and its search for lower states, in the DFT code, 3 runs (85 atoms): 42 to 56 s each on one H100."]}